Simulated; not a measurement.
{"formula": "K2BiWO4(PO4)", "space_group": "Ibca", "property": "electric field gradients and quadrupole couplings", "method": {"name": "r²SCAN", "program": "dft", "known_error": "In our tests on 74 crystals, 83 quadrupole couplings of various elements lay typically 10% from the measured ones, and within 25% four times in five, though small ones can be far off."}, "notes": ["The gradients are for atoms at rest. Vzz is the tensor's principal value of largest size. A coupling is the size of eQVzz/h, for the isotope's tabulated quadrupole moment Q (Stone, IAEA, INDC(NDS)-0833, 2021, and for Bi arXiv:2503.19488). A site's number counts its element's sites in the structure's order. The gradients are calculated with harder PAW data than usual, which can change the gradients at elements other than Bi by about a tenth.", "Spin–orbit coupling is left out, which can move the gradients at and beside Bi and W. In our tests it moved some heavy elements' by next to nothing, and Bi's in Bi₂Se₃ by over half.", "The remaining notes are on the crystal's structure and ground state.", "With spin–orbit coupling a gap in r²SCAN is usually too narrow, so it needn't be nearer the real one than the gap without."], "caution": "Some of these results are doubtful; see the notes after them.", "values": {"sites": {"K": {"Vzz_1e21_V_per_m2": -2.89, "asymmetry": 0.4, "isotope": "39K", "quadrupole_coupling_size_MHz": 4.22, "highest_NQR_line_MHz": 2.16}, "Bi": {"Vzz_1e21_V_per_m2": 4.54, "asymmetry": 0.04, "Vzz_axis": "at 26° to its shortest bond (to O)", "isotope": "209Bi", "quadrupole_coupling_size_MHz": 46.3, "highest_NQR_line_MHz": 7.72}, "W": {"Vzz_1e21_V_per_m2": 7.16, "asymmetry": 0.81}, "P": {"Vzz_1e21_V_per_m2": 1.66, "asymmetry": 0.05}, "O1": {"Vzz_1e21_V_per_m2": 1.06, "asymmetry": 0.9, "isotope": "17O", "quadrupole_coupling_size_MHz": 0.656, "highest_NQR_line_MHz": 0.176}, "O2": {"Vzz_1e21_V_per_m2": 8.39, "asymmetry": 0.32, "isotope": "17O", "quadrupole_coupling_size_MHz": 5.19, "highest_NQR_line_MHz": 1.53}, "O3": {"Vzz_1e21_V_per_m2": 3.19, "asymmetry": 0.87, "isotope": "17O", "quadrupole_coupling_size_MHz": 1.97, "highest_NQR_line_MHz": 0.533}, "O4": {"Vzz_1e21_V_per_m2": 7.26, "asymmetry": 0.5, "isotope": "17O", "quadrupole_coupling_size_MHz": 4.5, "highest_NQR_line_MHz": 1.29}}}, "structure": {"cell": {"a": 7.059, "b": 12.482, "c": 19.764}, "sites": [["K", "16f", 0.0318, 0.0788, 0.1557], ["Bi", "8d", 0.25, 0.3297, 0], ["W", "8e", 0, 0.25, 0.3316], ["P", "8d", 0.25, 0.0726, 0], ["O", "16f", 0.0599, 0.1379, 0.7813], ["O", "16f", 0.0811, 0.15, 0.0111], ["O", "16f", 0.2037, 0.2178, 0.3825], ["O", "16f", 0.2232, 0.0004, 0.5618]], "relaxed_in": "r²SCAN", "starting_structure": "a measured one from the Crystallography Open Database"}, "ground_state": {"method": "r²SCAN", "program": "dft", "energy_above_hull_meV_per_atom": 1, "magnetic_order": "none"}, "notes_on_the_results": {"notes": ["Among the atoms of Bi, Vzz lies along 2 different directions.", "By Löwdin's projections, Bi's p orbital along the axis of Vzz holds 0.47 electrons, and the two across it 0.47 each on average. These counts move charge from anions to cations, so they compare only between sites with like neighbours, and to about 0.03 electron. In our tests an imbalance of under 0.2 electron followed the gradient poorly.", "Where the asymmetry is near 1, Vzz's sign and axis say little.", "The remaining notes are on the crystal's structure and ground state.", "The ground state's band edges weren't searched for again with spin–orbit coupling, so its gap with that may be too wide.", "Without spin–orbit coupling, a wide gap in r²SCAN of an oxide of Bi is typically within about 10% of the measured edge of absorption."]}, "run_times": {"this_property": ["r²SCAN single point with electric field gradients (52 atoms, 48 k-points, 800 eV cutoff): 85 s on 16 vCPUs (AMD EPYC).", "r²SCAN single point (52 atoms, 48 k-points): 48 s on 16 vCPUs (AMD EPYC).", "Together these used 35 vCPU-minutes."]}}